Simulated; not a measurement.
{"material": "Pd(111) on Ga₂O₃(01−12) (corundum structure)", "family": "metal films on oxides and halides", "design": {"metal": "Pd(111)", "substrate": "alpha-Ga2O3(01-12)"}, "interface": "Pd(111) on Ga₂O₃(01−12) (corundum structure)", "metal_structure": "fcc", "model": "A clean film on a clean face, at 0 K. It is strained to a common cell with at least six of its atoms to a layer, and never to a smaller one or a multiple of that, even where the two lattices match, so it usually meets the face at many different sites. The work of adhesion is the work to part them, or twice the metal's surface energy if that is less. The contact angle follows from it by the Young–Dupré equation.", "method": "r²SCAN+rVV10 with PAW at 450 eV, in the DFT code. The learned potential PET-MAD searched for the face's reconstruction and the film's placing, and DFT relaxed the lowest that it found, with the ceramic's lower half held and the film's outer layers rigid. There is no dipole correction. Each material's crystal and surface energy, and an insulator's band edges, were calculated once beforehand, and aren't among this design's timed runs.", "check_against_measurements": {"summary": "The work of adhesion was compared with published wetting, mostly read at second hand (Harding 1970, Ogino 1973, Li 1992, Gladkikh 2015, and others). Nearly all is of liquid drops, whose works were divided by 0.78, the median ratio of the liquids' measured tensions to the calculated surface energies. On 46 pairs, changes were 0.73 J/m² off, against 0.84 for predicting none, but changes of substrate alone were no better than predicting none, and Fe, Co and Ni on silica came out about 1 J/m² too low. So the least change is supported only for a change of metal. A single contact angle, fitted to all pairs, does better, at 0.60. Pairs that reacted in the laboratory were left out, though some are allowed here, such as Ti on MgO. The angle was not scored, and the height and the barrier are unchecked. Three pairs that were found later, on Y₂O₃ and BaTiO₃, were missed by 0.4 to 0.6 J/m², and leave those figures nearly as they are. Only 16 of the listed crystals were compared, so the rest are unchecked, as are films of Sb, Bi and compounds.", "properties": {"work of adhesion": {"bar": "missed, with an error in a change of 0.73 J/m² where at most 0.45 was allowed, and 73% of signs right where 80% were needed", "least_change_taken_as_resolved": "0.8 J/m²"}}, "failed": {"a work of adhesion's change between two substrates": "an error in a change of 0.68 J/m², against a bar of 0.45 and 0.60 for predicting no change"}}, "known_limit": "The work to part is the strained film's, while the metal's surface energy is the unstrained one. The contact angle, the cap on the work of adhesion and any interface energy therefore mix the two, and may be biased where the strain changes the film's area by over 5%, as it does in this cell. The size of that bias wasn't calculated.", "work_of_adhesion_J_per_m2": 1.61, "work_to_part_J_per_m2": 1.61, "work_to_part_before_sides_relax_J_per_m2": 1.99, "work_to_part_by_PET_MAD_J_per_m2": 1.26, "given_back_as_sides_relax_J_per_m2": {"film": 0.02, "ceramic": 0.36}, "contact_angle_degrees": 98, "metal_surface_energy_J_per_m2": 1.89, "ceramic_surface_energy_mean_of_both_faces_J_per_m2": 1.77, "first_layer_above_highest_ceramic_atom_angstrom": 2.06, "first_layer_to_nearest_ceramic_atom": {"Pd–O": {"least_angstrom": 2.12, "mean_angstrom": 2.65, "film_atoms": 17, "film_atoms_near_the_least": 8, "near_means_within_angstrom": 0.35}, "Pd–Ga": {"least_angstrom": 2.5, "mean_angstrom": 2.79, "film_atoms": 17, "film_atoms_near_the_least": 9, "near_means_within_angstrom": 0.35}}, "in_the_top_angstrom_of_a_cell_of_the_bare_face": "4 O and 2 Ga", "area_angstrom2": 105.7, "film_principal_strains": [0.0032, -0.0551], "angle_as_laid_between_film_shortest_in_plane_bond_and_face_shortest_repeat_degrees": 6.8, "k_mesh": [4, 2, 1], "electron_barrier_with_HSE06_edges_eV": 1.84, "ceramic_HSE06_gap_on_its_mesh_eV": 4.76, "barrier_range_over_the_middle_atoms_eV": 0.15, "barrier_definition": "The bulk's HSE06 conduction edge, lined up on the electrostatic potential at the slab's middle atoms, less the slab's r²SCAN+rVV10 Fermi level. The range is the span of those atoms' line-ups. That span is between single sites of a thin, relaxed slab, and isn't the mean's error. In 173 test designs the innermost atoms alone moved the mean by at most about 0.25 eV.", "bulk_HSE06_and_r2SCAN_edges_seconds_on_16_CPUs": 32, "structure_relaxed_by_PET_MAD": {"cell_angstrom": [[4.974, 5.311, 0.0], [-9.949, 10.622, 0.0], [0.0, 0.0, 29.404]], "elements": ["O", "O", "O", "O", "O", "O", "O", "O", "Ga", "Ga", "Ga", "Ga", "Ga", "Ga", "Ga", "Ga", "O", "O", "O", "O", "O", "O", "O", "O", "Ga", "Ga", "Ga", "Ga", "Ga", "Ga", "Ga", "Ga", "O", "O", "O", "O", "O", "O", "O", "O", "O", "O", "O", "O", "O", "O", "O", "O", "Ga", "Ga", "Ga", "Ga", "Ga", "Ga", "Ga", "Ga", "O", "O", "O", "O", "O", "O", "O", "O", "Ga", "Ga", "Ga", "Ga", "Ga", "Ga", "Ga", "Ga", "O", "O", "O", "O", "O", "O", "O", "O", "O", "O", "O", "O", "O", "O", "O", "O", "Ga", "Ga", "Ga", "Ga", "Ga", "Ga", "Ga", "Ga", "O", "O", "O", "O", "O", "O", "O", "O", "Ga", "Ga", "Ga", "Ga", "Ga", "Ga", "Ga", "Ga", "O", "O", "O", "O", "O", "O", "O", "O", "Pd", "Pd", "Pd", "Pd", "Pd", "Pd", "Pd", "Pd", "Pd", "Pd", "Pd", "Pd", "Pd", "Pd", "Pd", "Pd", "Pd", "Pd", "Pd", "Pd", "Pd", "Pd", "Pd", "Pd", "Pd", "Pd", "Pd", "Pd", "Pd", "Pd", "Pd", "Pd", "Pd", "Pd", "Pd", "Pd", "Pd", "Pd", "Pd", "Pd", "Pd", "Pd", "Pd", "Pd", "Pd", "Pd", "Pd", "Pd", "Pd", "Pd", "Pd", "Pd", "Pd", "Pd", "Pd", "Pd", "Pd", "Pd", "Pd", "Pd", "Pd", "Pd", "Pd", "Pd", "Pd", "Pd", "Pd", "Pd"], "positions_angstrom": [[-3.229, 9.529, 5.5], [-8.204, 9.529, 5.5], [1.745, 4.218, 5.5], [-3.229, 4.218, 5.5], [-4.236, 6.874, 5.5], [-4.236, 12.185, 5.5], [0.738, 1.563, 5.5], [0.738, 6.874, 5.5], [-2.653, 5.989, 5.912], [-2.653, 11.3, 5.912], [-7.628, 11.3, 5.912], [2.321, 5.989, 5.912], [-4.812, 8.645, 5.912], [-4.812, 13.956, 5.912], [0.163, 3.334, 5.912], [0.163, 8.645, 5.912], [-0.965, 10.113, 6.48], [-5.939, 10.113, 6.48], [4.01, 4.802, 6.48], [-0.965, 4.802, 6.48], [-1.526, 7.458, 6.481], [-6.5, 7.458, 6.481], [-6.5, 12.769, 6.481], [-1.526, 2.147, 6.481], [-2.451, 8.949, 7.292], [-7.426, 8.949, 7.292], [2.523, 3.638, 7.292], [-2.451, 3.638, 7.292], [-5.014, 6.294, 7.292], [-5.014, 11.605, 7.292], [-0.039, 0.983, 7.292], [-0.039, 6.294, 7.292], [-3.264, 5.555, 7.727], [-3.264, 10.866, 7.727], [-8.238, 10.866, 7.727], [1.711, 5.555, 7.727], [-4.201, 8.21, 7.727], [-4.201, 13.521, 7.727], [0.774, 2.899, 7.727], [0.774, 8.21, 7.727], [-0.768, 6.451, 9.079], [-5.742, 6.451, 9.079], [-5.742, 11.762, 9.079], [-0.768, 1.14, 9.079], [-1.721, 9.106, 9.079], [-6.696, 9.106, 9.079], [3.253, 3.795, 9.079], [-1.721, 3.795, 9.079], [-4.972, 8.342, 9.455], [-4.972, 13.653, 9.455], [0.002, 3.031, 9.455], [0.002, 8.342, 9.455], [-2.491, 5.686, 9.455], [-2.491, 10.997, 9.455], [-7.466, 10.997, 9.455], [2.483, 5.686, 9.455], [-3.464, 7.152, 10.206], [-3.464, 12.463, 10.206], [1.51, 1.841, 10.206], [1.51, 7.152, 10.206], [-3.998, 9.807, 10.206], [-8.972, 9.807, 10.206], [0.977, 4.496, 10.206], [-3.998, 4.496, 10.206], [-4.979, 5.957, 10.952], [-4.984, 11.266, 10.953], [0.009, 0.66, 10.969], [0.003, 5.967, 10.956], [-2.491, 8.614, 10.954], [-7.47, 8.614, 10.961], [2.488, 3.311, 10.962], [-2.479, 3.306, 10.955], [-0.759, 7.86, 11.318], [-5.743, 7.845, 11.324], [-5.739, 13.152, 11.331], [-0.745, 2.548, 11.333], [-1.733, 10.501, 11.319], [-6.709, 10.494, 11.332], [3.258, 5.206, 11.324], [-1.724, 5.203, 11.316], [-3.245, 8.732, 12.731], [-3.243, 14.04, 12.74], [1.765, 3.478, 12.734], [1.759, 8.773, 12.73], [-4.245, 6.088, 12.726], [-4.25, 11.368, 12.726], [-9.191, 11.416, 12.756], [0.751, 6.134, 12.727], [-2.494, 5.362, 13.065], [-2.513, 10.633, 13.067], [-7.483, 10.627, 13.092], [2.492, 5.388, 13.072], [-4.986, 7.982, 13.075], [-4.98, 13.293, 13.088], [0.039, 2.727, 13.093], [0.018, 8.026, 13.064], [-1.007, 9.446, 13.877], [-5.994, 9.414, 13.91], [-5.934, 14.768, 13.9], [-0.965, 4.174, 13.884], [-1.5, 6.802, 13.877], [-1.535, 12.075, 13.9], [-6.506, 12.077, 13.919], [3.507, 6.827, 13.889], [-2.517, 8.27, 14.615], [-7.518, 8.257, 14.641], [2.512, 3.043, 14.633], [-2.471, 3.022, 14.617], [-4.984, 5.624, 14.614], [-4.99, 10.912, 14.595], [0.037, 0.369, 14.621], [0.025, 5.686, 14.616], [-3.31, 10.053, 14.919], [-8.271, 10.067, 14.968], [1.77, 4.93, 14.9], [-3.25, 4.844, 14.906], [-4.235, 7.432, 14.901], [-4.238, 12.708, 14.899], [0.812, 2.254, 14.928], [0.777, 7.535, 14.904], [-7.813, 16.304, 16.927], [-4.067, 19.103, 17.022], [-5.208, 16.672, 17.096], [-9.279, 18.542, 16.989], [-5.464, 21.358, 17.055], [-6.662, 18.854, 17.019], [-10.65, 20.825, 16.99], [-11.847, 18.306, 17.009], [-8.041, 21.095, 16.988], [-12.067, 23.06, 17.009], [-13.239, 20.576, 17.026], [-9.48, 23.359, 16.996], [-13.566, 25.246, 17.084], [-14.726, 22.768, 16.97], [-10.908, 25.552, 16.98], [-16.283, 24.817, 16.978], [-12.411, 27.664, 17.078], [-6.603, 17.33, 19.343], [-7.757, 14.833, 19.312], [-3.937, 17.652, 19.388], [-8.035, 19.543, 19.33], [-9.204, 17.033, 19.341], [-5.406, 19.834, 19.366], [-9.468, 21.754, 19.322], [-10.639, 19.237, 19.337], [-6.861, 22.041, 19.346], [-10.907, 23.943, 19.332], [-12.088, 21.439, 19.355], [-8.29, 24.264, 19.336], [-12.378, 26.114, 19.384], [-13.546, 23.636, 19.34], [-14.719, 21.149, 19.306], [-15.054, 25.783, 19.378], [-16.198, 23.302, 19.333], [-5.35, 18.322, 21.657], [-6.52, 15.823, 21.657], [-7.691, 13.324, 21.657], [-6.813, 20.509, 21.657], [-7.983, 18.01, 21.657], [-9.154, 15.511, 21.657], [-8.276, 22.696, 21.657], [-9.446, 20.197, 21.657], [-10.617, 17.698, 21.657], [-9.739, 24.883, 21.657], [-10.91, 22.384, 21.657], [-12.08, 19.885, 21.657], [-11.202, 27.07, 21.657], [-12.373, 24.571, 21.657], [-13.543, 22.071, 21.657], [-13.836, 26.758, 21.657], [-15.006, 24.258, 21.657], [-7.886, 16.448, 23.904], [-4.082, 19.26, 23.904], [-5.252, 16.76, 23.904], [-9.349, 18.635, 23.904], [-5.545, 21.447, 23.904], [-6.715, 18.947, 23.904], [-10.812, 20.822, 23.904], [-11.982, 18.322, 23.904], [-8.178, 21.134, 23.904], [-12.275, 23.009, 23.904], [-13.446, 20.509, 23.904], [-9.642, 23.321, 23.904], [-13.738, 25.196, 23.904], [-14.909, 22.696, 23.904], [-11.105, 25.508, 23.904], [-16.372, 24.883, 23.904], [-12.568, 27.695, 23.904]]}, "structure_relaxed_by_DFT": {"cell_angstrom": [[4.974, 5.311, 0.0], [-9.949, 10.622, 0.0], [0.0, 0.0, 29.404]], "elements": ["O", "O", "O", "O", "O", "O", "O", "O", "Ga", "Ga", "Ga", "Ga", "Ga", "Ga", "Ga", "Ga", "O", "O", "O", "O", "O", "O", "O", "O", "Ga", "Ga", "Ga", "Ga", "Ga", "Ga", "Ga", "Ga", "O", "O", "O", "O", "O", "O", "O", "O", "O", "O", "O", "O", "O", "O", "O", "O", "Ga", "Ga", "Ga", "Ga", "Ga", "Ga", "Ga", "Ga", "O", "O", "O", "O", "O", "O", "O", "O", "Ga", "Ga", "Ga", "Ga", "Ga", "Ga", "Ga", "Ga", "O", "O", "O", "O", "O", "O", "O", "O", "O", "O", "O", "O", "O", "O", "O", "O", "Ga", "Ga", "Ga", "Ga", "Ga", "Ga", "Ga", "Ga", "O", "O", "O", "O", "O", "O", "O", "O", "Ga", "Ga", "Ga", "Ga", "Ga", "Ga", "Ga", "Ga", "O", "O", "O", "O", "O", "O", "O", "O", "Pd", "Pd", "Pd", "Pd", "Pd", "Pd", "Pd", "Pd", "Pd", "Pd", "Pd", "Pd", "Pd", "Pd", "Pd", "Pd", "Pd", "Pd", "Pd", "Pd", "Pd", "Pd", "Pd", "Pd", "Pd", "Pd", "Pd", "Pd", "Pd", "Pd", "Pd", "Pd", "Pd", "Pd", "Pd", "Pd", "Pd", "Pd", "Pd", "Pd", "Pd", "Pd", "Pd", "Pd", "Pd", "Pd", "Pd", "Pd", "Pd", "Pd", "Pd", "Pd", "Pd", "Pd", "Pd", "Pd", "Pd", "Pd", "Pd", "Pd", "Pd", "Pd", "Pd", "Pd", "Pd", "Pd", "Pd", "Pd"], "positions_angstrom": [[-3.229, 9.529, 5.5], [-8.204, 9.529, 5.5], [1.745, 4.218, 5.5], [-3.229, 4.218, 5.5], [-4.236, 6.874, 5.5], [-4.236, 12.185, 5.5], [0.738, 1.563, 5.5], [0.738, 6.874, 5.5], [-2.653, 5.989, 5.912], [-2.653, 11.3, 5.912], [-7.628, 11.3, 5.912], [2.321, 5.989, 5.912], [-4.812, 8.645, 5.912], [-4.812, 13.956, 5.912], [0.163, 3.334, 5.912], [0.163, 8.645, 5.912], [-0.965, 10.113, 6.48], [-5.939, 10.113, 6.48], [4.01, 4.802, 6.48], [-0.965, 4.802, 6.48], [-1.526, 7.458, 6.481], [-6.5, 7.458, 6.481], [-6.5, 12.769, 6.481], [-1.526, 2.147, 6.481], [-2.451, 8.949, 7.292], [-7.426, 8.949, 7.292], [2.523, 3.638, 7.292], [-2.451, 3.638, 7.292], [-5.014, 6.294, 7.292], [-5.014, 11.605, 7.292], [-0.039, 0.983, 7.292], [-0.039, 6.294, 7.292], [-3.264, 5.555, 7.727], [-3.264, 10.866, 7.727], [-8.238, 10.866, 7.727], [1.711, 5.555, 7.727], [-4.201, 8.21, 7.727], [-4.201, 13.521, 7.727], [0.774, 2.899, 7.727], [0.774, 8.21, 7.727], [-0.768, 6.451, 9.079], [-5.742, 6.451, 9.079], [-5.742, 11.762, 9.079], [-0.768, 1.14, 9.079], [-1.721, 9.106, 9.079], [-6.696, 9.106, 9.079], [3.253, 3.795, 9.079], [-1.721, 3.795, 9.079], [-4.972, 8.342, 9.455], [-4.972, 13.653, 9.455], [0.002, 3.031, 9.455], [0.002, 8.342, 9.455], [-2.491, 5.686, 9.455], [-2.491, 10.997, 9.455], [-7.466, 10.997, 9.455], [2.483, 5.686, 9.455], [-3.464, 7.152, 10.206], [-3.464, 12.463, 10.206], [1.51, 1.841, 10.206], [1.51, 7.152, 10.206], [-3.998, 9.807, 10.206], [-8.972, 9.807, 10.206], [0.977, 4.496, 10.206], [-3.998, 4.496, 10.206], [-4.978, 5.957, 10.951], [-4.98, 11.268, 10.952], [0.007, 0.658, 10.964], [0.003, 5.965, 10.956], [-2.489, 8.614, 10.954], [-7.466, 8.615, 10.959], [2.491, 3.309, 10.959], [-2.478, 3.305, 10.954], [-0.757, 7.862, 11.304], [-5.74, 7.85, 11.309], [-5.733, 13.159, 11.316], [-0.745, 2.55, 11.314], [-1.734, 10.506, 11.306], [-6.706, 10.502, 11.316], [3.257, 5.208, 11.309], [-1.724, 5.206, 11.301], [-3.245, 8.74, 12.709], [-3.235, 14.054, 12.72], [1.767, 3.475, 12.712], [1.755, 8.772, 12.706], [-4.238, 6.094, 12.704], [-4.239, 11.383, 12.707], [-9.187, 11.421, 12.726], [0.759, 6.13, 12.705], [-2.492, 5.366, 13.058], [-2.506, 10.644, 13.064], [-7.48, 10.637, 13.08], [2.493, 5.381, 13.067], [-4.978, 7.987, 13.068], [-4.962, 13.304, 13.077], [0.045, 2.727, 13.078], [0.022, 8.026, 13.058], [-1.0, 9.458, 13.846], [-5.978, 9.432, 13.879], [-5.928, 14.778, 13.868], [-0.961, 4.179, 13.847], [-1.493, 6.813, 13.842], [-1.527, 12.093, 13.867], [-6.494, 12.093, 13.884], [3.508, 6.83, 13.857], [-2.506, 8.281, 14.594], [-7.489, 8.277, 14.64], [2.525, 3.043, 14.621], [-2.466, 3.023, 14.59], [-4.98, 5.631, 14.598], [-4.983, 10.931, 14.579], [0.036, 0.377, 14.601], [0.029, 5.684, 14.592], [-3.304, 10.072, 14.883], [-8.254, 10.104, 14.923], [1.764, 4.913, 14.877], [-3.251, 4.841, 14.869], [-4.22, 7.441, 14.871], [-4.222, 12.744, 14.873], [0.82, 2.248, 14.89], [0.791, 7.527, 14.871], [-7.782, 16.343, 16.913], [-4.033, 19.137, 16.993], [-5.182, 16.682, 17.059], [-9.245, 18.563, 16.974], [-5.439, 21.386, 17.033], [-6.625, 18.882, 16.983], [-10.635, 20.83, 16.964], [-11.825, 18.318, 16.977], [-8.014, 21.11, 16.961], [-12.066, 23.044, 16.976], [-13.231, 20.555, 17.002], [-9.463, 23.342, 16.982], [-13.574, 25.22, 17.044], [-14.728, 22.732, 16.946], [-10.914, 25.531, 16.946], [-16.262, 24.824, 16.948], [-12.413, 27.661, 17.011], [-6.618, 17.342, 19.29], [-7.773, 14.846, 19.272], [-3.954, 17.66, 19.335], [-8.052, 19.559, 19.286], [-9.22, 17.052, 19.308], [-5.42, 19.846, 19.323], [-9.49, 21.776, 19.284], [-10.662, 19.26, 19.302], [-6.88, 22.056, 19.303], [-10.942, 23.965, 19.293], [-12.113, 21.456, 19.316], [-8.314, 24.278, 19.295], [-12.412, 26.126, 19.337], [-13.579, 23.638, 19.297], [-14.753, 21.159, 19.262], [-15.078, 25.786, 19.333], [-16.232, 23.307, 19.288], [-5.378, 18.328, 21.603], [-6.548, 15.829, 21.603], [-7.719, 13.33, 21.603], [-6.841, 20.515, 21.603], [-8.012, 18.016, 21.603], [-9.182, 15.516, 21.603], [-8.304, 22.702, 21.603], [-9.475, 20.202, 21.603], [-10.645, 17.703, 21.603], [-9.767, 24.889, 21.603], [-10.938, 22.389, 21.603], [-12.108, 19.89, 21.603], [-11.23, 27.076, 21.603], [-12.401, 24.576, 21.603], [-13.571, 22.077, 21.603], [-13.864, 26.763, 21.603], [-15.034, 24.264, 21.603], [-7.914, 16.454, 23.85], [-4.11, 19.265, 23.85], [-5.28, 16.766, 23.85], [-9.377, 18.64, 23.85], [-5.573, 21.452, 23.85], [-6.744, 18.953, 23.85], [-10.84, 20.827, 23.85], [-12.011, 18.328, 23.85], [-8.207, 21.14, 23.85], [-12.303, 23.014, 23.85], [-13.474, 20.515, 23.85], [-9.67, 23.326, 23.85], [-13.766, 25.201, 23.85], [-14.937, 22.702, 23.85], [-11.133, 25.513, 23.85], [-16.4, 24.889, 23.85], [-12.596, 27.7, 23.85]]}, "run_times": ["search of a film's placings with PET-MAD (188 atoms): 86 s on 16 vCPUs (AMD EPYC).", "r²SCAN+rVV10 relaxation of a slab, 5 runs (68 to 188 atoms): 66 to 1,377 s each on 16 vCPUs (AMD EPYC, Intel Xeon).", "r²SCAN+rVV10 levels of a slab (188 atoms): 191 s on 16 vCPUs (AMD EPYC)."]}